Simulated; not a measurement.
{"formula": "IrCuIn4", "space_group": "I4/mcm", "property": "plasma frequency and Fermi velocity", "method": {"name": "r²SCAN", "program": "The DFT code and BoltzTraP2 26.3.1", "known_error": "In our tests on 28 metals, its plasma frequencies missed the measured ones by 13% in the median and were mostly too high, most of all in the magnets Fe and FeSn, at 1.7 and 2.6 times the measured."}, "notes": ["BoltzTraP2 interpolated the bands from 520 irreducible k-points. The sums over the Fermi surface are at 300 K, without spin–orbit coupling. The plasma frequency is Drude's, unscreened. All electrons are taken to have one mean free path λ, which isn't calculated. Correlations that make electrons heavier are left out."], "values": {"plasma_frequency_eV": 4.81, "rms_fermi_velocity_1e5_m_per_s": 6.24, "resistivity_times_mean_free_path_1e-16_ohm_m2": 14.2, "lowest_plasma_frequency_eV": 4.24, "highest_plasma_frequency_eV": 5.07, "resistivity_times_mean_free_path_along_best_axis_1e-16_ohm_m2": 13.1, "resistivity_times_mean_free_path_along_worst_axis_1e-16_ohm_m2": 17.0}, "structure": {"cell": {"a": 6.595, "c": 11.045}, "sites": [["Ir", "4a", 0, 0, 0.25], ["Cu", "4c", 0, 0, 0], ["In", "16l", 0.1658, 0.6658, 0.1321]], "relaxed_in": "r²SCAN", "starting_structure": "a calculated one from the Alexandria database"}, "ground_state": {"method": "r²SCAN", "program": "dft", "energy_above_hull_meV_per_atom": 59, "magnetic_order": "none"}, "notes_on_the_results": {"notes": ["The plasma frequency is 5.07 eV in the ab plane and 4.24 along c, with a root mean square of 4.81. On their own k-mesh, these sums have 0.46 states per eV and atom at the Fermi level.", "The resistivity times λ is 13.1 × 10⁻¹⁶ Ω m² in the ab plane and 17.0 along c, with a harmonic mean of 14.2."]}, "run_times": {"this_property": ["r²SCAN single point with band energies (12 atoms, 200 k-points, bands at 40 k-points): 25 s on 4 vCPUs (Intel Xeon).", "r²SCAN single point with band energies, 6 runs (12 atoms, 200 k-points): from 8 s (bands at 219 k-points) to 54 s (bands at 320 k-points) on 16 vCPUs, summing to 3.2 min.", "BoltzTraP2, band interpolation and Boltzmann transport, 4 runs (12 atoms): from 3 s (6 bands, 40 irreducible k-points) to 9 s (7 bands, 520 irreducible k-points) on 4 vCPUs (AMD EPYC), summing to 22 s.", "Together these used 54 vCPU-minutes."]}}